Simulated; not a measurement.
{"formula": "W2MoAl", "space_group": "Ama2", "property": "Bader charges", "method": {"name": "r²SCAN, with Bader's analysis of the density", "program": "our DFT code", "known_error": "In our tests on over 100 crystals, our DFT code's and VASP's mean charges of an element differed by 0.01 e in the median, and by about 0.3 e at most, in perchlorates, where our DFT code's match a calculation with all the electrons."}, "notes": ["A Bader charge is not an oxidation state: in a salt it's usually smaller, and in an alloy it also counts how the atoms share the space.", "Our own script averages the atoms' charges, and gives any maximum of the density on a bond between two like atoms of a non-metal or metalloid to those atoms.", "Electrons between the atoms, as in an electride, count as an atom's unless the density has a maximum there.", "The values leave out spin–orbit coupling."], "values": {"mean_charges_e": {"W": -0.67, "Mo": -0.2, "Al": 1.54}, "mean_basin_volumes_Å3": {"W": 18.9, "Mo": 16.4, "Al": 6.9}}, "structure": {"cell": {"a": 4.984, "b": 7.004, "c": 7.004}, "sites": [["W", "4a", 0, 0, 0], ["W", "4b", 0.25, 0.1242, 0.373], ["Mo", "4b", 0.25, 0.3746, 0.1228], ["Al", "4b", 0.25, 0.2484, 0.7487]], "relaxed_in": "r²SCAN", "starting_structure": "a calculated one from the Open Quantum Materials Database"}, "ground_state": {"method": "r²SCAN", "program": "our DFT code", "energy_above_hull_meV_per_atom": 17, "magnetic_order": "none"}, "run_times": {"this_property": ["Our DFT code, r²SCAN single point with Bader charges (8 atoms, 700 k-points): 78 s on 4 vCPUs (AMD EPYC)."]}}